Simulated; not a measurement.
{"formula": "LaInO3", "space_group": "Imma", "property": "relaxed structure and formation energy", "method": {"name": "r²SCAN", "program": "dft", "known_error": "On oxides and halides in our tests, it missed measured formation enthalpies by 0.07 eV per atom and volumes by 1% on average. Its competing phases and elements may have used any of our builds. Put on one zero, their energies agreed within 0.13 meV per atom in nine of ten, but about one magnetic run in fifty ended in another state."}, "notes": ["A learned potential took the relaxation's first steps, and DFT finished it. No distortion of lower symmetry was looked for, except any that an order of spins or orbitals brings, so the crystal may be unstable against one.", "The hull is built from a list of measured and predicted phases of these elements, in the same method. Most of those were relaxed by a learned potential and then loosely by DFT, which in a few left the potential's cell as it was.", "A label such as O1 counts that element's sites, in the structure's order.", "The formation energy is relative to double hcp La, tetragonal In and O₂ molecules.", "The gap in r²SCAN is typically 20 to 30% too narrow, by our tests."], "structure": {"cell": {"a": 5.817, "b": 8.357, "c": 5.814}, "sites": [["La", "4e", 0, 0.25, 0.4788], ["In", "4a", 0, 0, 0], ["O", "4e", 0, 0.25, 0.8807], ["O", "8g", 0.25, 0.0697, 0.25]], "relaxed_in": "r²SCAN", "before_relaxation": {"source": "a calculated one from the Alexandria database", "space_group": "Imma", "cell": {"a": 5.879, "b": 8.492, "c": 5.839}, "sites": [["La", "4e", 0, 0.25, 0.4759], ["In", "4a", 0, 0, 0], ["O", "4e", 0, 0.25, 0.8748], ["O", "8g", 0.25, 0.0737, 0.25]]}}, "values": {"formation_energy_eV_per_atom": -2.767, "energy_above_hull_meV_per_atom": 31, "cohesive_energy_eV_per_atom": 5.74, "band_gap_eV": 3.38, "gap_is_direct": false, "least_direct_gap_eV": 3.41, "density_g_per_cm3": 7.09, "volume_Å3_per_atom": 14.13, "magnetic_order": "none", "dimensions_of_bonding": 3, "is_polar": false, "nearest_neighbours_Å": {"In–O": 2.14, "La–O": 2.34}, "neighbours": {"La": "7 O (1 at 2.34, 4 at 2.48 and 2 at 3.02 Å) [5 more O at 3.43 to 3.48 Å]", "In": "6 O (4 at 2.14 and 2 at 2.20 Å) [InO₆ octahedron, angles 86 to 94°]", "O1": "2 In at 2.20 Å and 3 La (1 at 2.34 and 2 at 3.02 Å)", "O2": "2 In at 2.14 Å (148° apart) and 2 La at 2.48 Å"}, "shortest_distances_of_other_pairs_Å": {"La–In": 3.48, "La–La": 3.94}, "lowest_mixture_of_other_formulas": [{"formula": "In2O3", "space_group": "Ia-3", "share_of_atoms": 0.5, "formation_energy_eV_per_atom": -1.851, "structure_is_from": "the Materials Project"}, {"formula": "La2O3", "space_group": "P-3m1", "share_of_atoms": 0.5, "formation_energy_eV_per_atom": -3.683, "structure_is_from": "the Materials Project"}], "energy_above_that_mixture_meV_per_atom": 0}, "measured": ["Measured on LaInO3 (Pnma): volume 13.97 Å³/atom (295 K, diffraction)."], "notes_on_the_results": {"notes": ["Through its 7 O, La shares edges with 4 La and 6 In, and corners with 2 La and 2 In. Through its 6 O, In shares edges with 6 La, and corners with 2 La and 6 In (In–O–In 143 to 148°).", "The crystal lies 31 meV per atom above another structure of this formula, a measured one (COD 2013696) in space group Pnma. That structure has a formation energy of −2.798 eV per atom and 14.1 Å³ per atom, and is listed with 20 atoms in its primitive cell. On its own mesh of k-points, that structure's gap is 3.5 eV in r²SCAN.", "The relaxed crystal is itself among the listed phases, one built by analogy with a form of LaAlO₃.", "No moments survive from a start with parallel spins.", "The band gap is indirect, from the zone-boundary point k = (0, 1, 0) to Γ. The least direct gap lies at Γ. Here k is in the reciprocal axes of the conventional cell."]}, "run_times": {"relaxation_and_ground_state": ["The learned potential PET-MAD, first guess at the structure, which DFT may not use (10 atoms): 14 s on 4 vCPUs (AMD EPYC).", "r²SCAN single point, 2 runs (10 atoms): 10 s (72 k-points, spin-polarised) and 12 s (300 k-points) on 4 vCPUs (AMD EPYC).", "r²SCAN relaxation (10 atoms, 72 k-points, 6 steps): 9 s on 4 vCPUs (AMD EPYC).", "r²SCAN single point with band energies, 2 runs (10 atoms, 72 k-points): 8 s (bands at 31 k-points) and 13 s (bands at 92 k-points) on 4 vCPUs (AMD EPYC).", "Together these used 4.4 vCPU-minutes."]}}